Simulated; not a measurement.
{"formula": "C8H12ClN3O", "space_group": "P-1", "property": "relaxed structure and formation energy", "method": {"name": "r²SCAN+rVV10", "program": "dft", "known_error": "On molecular and organic crystals with hydrogen in our tests, none with a Hubbard U, it put 14 formation energies 0.1 eV per atom below their measured enthalpies, and made volumes 5% too small, on average. Its competing phases and elements may have used any of our builds. Put on one zero, their energies agreed within 0.13 meV per atom in nine of ten, but about one magnetic run in fifty ended in another state."}, "notes": ["The hull is built from a list of measured and predicted phases of these elements, in the same method. Most of those were relaxed by a learned potential and then loosely by DFT, which in a few left the potential's cell as it was.", "The formation energy leaves out zero-point energy, which matters with so much hydrogen, and in our tests those of compounds rich in N–H bonds lay 0.06 to 0.19 eV per atom below their measured enthalpies.", "The cohesive energy is relative to free atoms, and not to free molecules.", "An organic compound can lie far above the hull and still keep, since its bonds change only over high barriers.", "The groups are judged by their atoms' distances, and leave out bonds to metals.", "A label such as C1 counts that element's sites, in the structure's order.", "The formation energy is relative to graphite, H₂ molecules, O₂ molecules, N₂ molecules and Cl₂ molecules.", "Our list of phases has no other structure of this formula, so none was compared.", "In a crystal of molecules, the gap in r²SCAN+rVV10 was typically 35 to 45% narrower than by G₀W₀ in our tests."], "structure": {"cell": {"a": 6.264, "b": 7.604, "c": 10.401, "alpha": 68.39, "beta": 81.06, "gamma": 90.9}, "sites": [["C", "2i", 0.0229, 0.2607, 0.4709], ["C", "2i", 0.0443, 0.2909, 0.5931], ["C", "2i", 0.1325, 0.7437, 0.3006], ["C", "2i", 0.1791, 0.7981, 0.5467], ["C", "2i", 0.1838, 0.2653, 0.2477], ["C", "2i", 0.3334, 0.8085, 0.3159], ["C", "2i", 0.3562, 0.8321, 0.4395], ["C", "2i", 0.3769, 0.2439, 0.8517], ["H", "2i", 0.0837, 0.3695, 0.1869], ["H", "2i", 0.1173, 0.7214, 0.2051], ["H", "2i", 0.1125, 0.1222, 0.2726], ["H", "2i", 0.1025, 0.2327, 0.993], ["H", "2i", 0.2006, 0.3441, 0.6021], ["H", "2i", 0.2004, 0.8164, 0.6425], ["H", "2i", 0.2007, 0.0178, 1.0004], ["H", "2i", 0.3465, 0.2833, 0.1876], ["H", "2i", 0.3469, 0.5123, 0.847], ["H", "2i", 0.4296, -0.0079, 0.8366], ["H", "2i", 0.5136, 0.879, 0.4517], ["H", "2i", 0.4646, 0.5085, 0.2864], ["O", "2i", 0.2059, 0.2942, 0.3737], ["N", "2i", 0.2269, 0.1607, 0.9666], ["N", "2i", 0.4078, 0.4317, 0.7921], ["N", "2i", 0.4896, 0.132, 0.7979], ["Cl", "2i", 0.2447, 0.7234, 0.9428]], "relaxed_in": "r²SCAN+rVV10", "before_relaxation": {"source": "a measured one from the Crystallography Open Database", "space_group": "P-1", "cell": {"a": 6.605, "b": 7.618, "c": 10.497, "alpha": 70.78, "beta": 78.7, "gamma": 89.89}, "sites": [["C", "2i", 0.0164, 0.2619, 0.4682], ["C", "2i", 0.0299, 0.2785, 0.5941], ["C", "2i", 0.1438, 0.7582, 0.3013], ["C", "2i", 0.1716, 0.787, 0.5539], ["C", "2i", 0.1871, 0.2778, 0.2412], ["C", "2i", 0.3314, 0.8104, 0.322], ["C", "2i", 0.3454, 0.8217, 0.4483], ["C", "2i", 0.3795, 0.2492, 0.8416], ["H", "2i", 0.0925, 0.3621, 0.1986], ["H", "2i", 0.1344, 0.7476, 0.2168], ["H", "2i", 0.14, 0.1521, 0.256], ["H", "2i", 0.1471, 0.2449, 0.983], ["H", "2i", 0.1561, 0.3143, 0.608], ["H", "2i", 0.1817, 0.7965, 0.6385], ["H", "2i", 0.1995, 0.0555, 0.981], ["H", "2i", 0.3221, 0.3056, 0.1821], ["H", "2i", 0.3448, 0.5028, 0.8229], ["H", "2i", 0.453, 0.0179, 0.8244], ["H", "2i", 0.4728, 0.853, 0.463], ["H", "2i", 0.4785, 0.5235, 0.2801], ["O", "2i", 0.1974, 0.298, 0.3715], ["N", "2i", 0.2238, 0.1745, 0.9476], ["N", "2i", 0.4199, 0.4303, 0.7887], ["N", "2i", 0.4907, 0.1347, 0.789], ["Cl", "2i", 0.2411, 0.7359, 0.9325]]}}, "values": {"formation_energy_eV_per_atom": -0.256, "energy_above_hull_meV_per_atom": 161, "cohesive_energy_eV_per_atom": 4.59, "band_gap_eV": 3.83, "gap_is_direct": false, "least_direct_gap_eV": 3.9, "density_g_per_cm3": 1.48, "volume_Å3_per_atom": 9.07, "magnetic_order": "none", "covalent_groups_of_non_metals_per_formula_unit": {"C8H12N3O": 1}, "dimensions_of_bonding": 0, "is_polar": false, "nearest_neighbours_Å": {"H–N": 1.01, "C–H": 1.08, "C–N": 1.33, "C–O": 1.36, "C–C": 1.38, "H–Cl": 2.15}, "neighbours": {"C1": "1 O at 1.36 Å and 2 C at 1.40 Å", "C2, C3, C4 and C7": "1 H at 1.08 to 1.09 Å and 2 C at 1.38 to 1.40 Å (C–C–C 119 to 121°)", "C5": "3 H at 1.09 Å and 1 O at 1.43 Å", "C6": "2 C at 1.39 and 1.40 Å and 1 N at 1.42 Å", "C8": "3 N (1 at 1.33 and 2 at 1.34 Å)", "H1, H2, H3, H5, H6, H8 and H11": "1 C at 1.08 to 1.09 Å", "H4, H9 and H10": "1 N at 1.02 to 1.03 Å, facing 1 Cl at 2.15 to 2.24 Å (N–H···Cl 155 to 172°)", "H7": "1 N at 1.01 Å, facing 1 Cl at 2.53 Å (N–H···Cl 147°)", "H12": "1 N at 1.01 Å, facing 1 O at 2.12 Å (N–H···O 146°)", "O": "2 C at 1.36 and 1.43 Å (116° apart)", "N1 and N2": "2 H at 1.01 to 1.02 Å (117° apart) and 1 C at 1.33 to 1.34 Å", "N3": "1 H at 1.03 Å and 2 C at 1.34 and 1.42 Å (C–N–C 126°)", "Cl": "1 H at 2.15 Å"}, "lowest_mixture_of_other_formulas": [{"formula": "C", "share_of_atoms": 0.32}, {"formula": "NH3·H2O", "space_group": "Pbca", "share_of_atoms": 0.28, "formation_energy_eV_per_atom": -0.675}, {"formula": "NH4Cl", "space_group": "P-43m", "share_of_atoms": 0.24, "formation_energy_eV_per_atom": -0.706, "structure_is_from": "the Materials Project"}, {"formula": "NH3", "space_group": "P2_13", "share_of_atoms": 0.16, "formation_energy_eV_per_atom": -0.365, "structure_is_from": "the Materials Project"}], "energy_above_that_mixture_meV_per_atom": 161}, "measured": ["Measured at 298 K: a = 6.605 Å, b = 7.618 Å, c = 10.497 Å, α = 70.78°, β = 78.70° and γ = 89.89° (Acta Crystallographica E, 2007; COD 2211784). The relaxed volume is 7.0% smaller. In the measured cell, the relaxed fractional coordinates put every atom but H within 0.20 Å of its measured place, and every H within 0.36 Å. A measured place of H is often rough, above all where it was found with X-rays, which hardly see H and put it too near the atom that it is bonded to."], "notes_on_the_results": {"notes": ["DFT reaches this structure both by itself and after a learned potential has taken the relaxation's first steps. No distortion of lower symmetry was looked for, except any that an order of spins or orbitals brings, so the crystal may be unstable against one.", "Its volume ends 7% smaller than in the measured structure from which it began. The calculation leaves out thermal and zero-point expansion.", "The strongest bonds, judged by their lengths, form separate C₈H₁₂ON₃ groups and single Cl atoms, and the shortest contact between those is H–O at 2.12 Å. That joins two of one kind of part, and not parts of different kinds. Between atoms other than H it is O–N at 3.01 Å.", "No moments survive from a start with parallel spins.", "The band gap is indirect, from Γ to the zone-boundary point k = (0.5, 0.5, 0.5). The least direct gap lies at the zone-boundary point k = (0.5, 0, 0.5). Here k is in the reciprocal axes of the conventional cell."]}, "run_times": {"relaxation_and_ground_state": ["The learned potential PET-MAD, first guess at the structure, which DFT may not use (50 atoms): 36 s on 4 vCPUs (AMD EPYC).", "r²SCAN+rVV10 single point, 2 runs (50 atoms, 24 k-points, spin-polarised): 11 to 13 s each on 16 vCPUs.", "r²SCAN+rVV10 relaxation, 4 runs (50 atoms): from 9 s (24 k-points, 2 steps) to 35 s (24 k-points, 14 steps) on 16 vCPUs, summing to 78 s.", "r²SCAN+rVV10 single point with band energies, 3 runs (50 atoms, 24 k-points): from 9 s (bands at 30 k-points) to 17 s (bands at 117 k-points) on 16 vCPUs, summing to 39 s.", "Together these used 40 vCPU-minutes."]}}